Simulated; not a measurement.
{"formula": "Nb13Au3", "space_group": "Pmmm", "property": "optical response and colour of a metal", "method": {"name": "r²SCAN", "program": "dft", "known_error": "In our tests on 21 metals, its reflectance near 633 nm missed the measured one by 4 percentage points in the median, but by 19 to 28 in copper, TiN and AuAl₂, and in an earlier test by 38 in VN."}, "notes": ["The spectrum is that of independent particles, without local fields or spin–orbit coupling. The free electrons' damping isn't calculated, but taken as 0.1 eV. The transitions between bands are smeared by 0.1 eV, and their lifetimes, which would smooth peaks and dips, are left out.", "A reflectance is a flat surface's at normal incidence, and the colour is that of its mirror reflection in daylight. They and ε are means over polarisations. The film is free-standing and has that mean ε, and the sunlight is AM1.5G. The sphere is far smaller than the wavelength, and a value for a range is a mean over photon energy.", "The lowest plasmon is taken as the first energy at which ε₁ rises through zero with an ε₂ under 2, or under 5 if that zero is sharp. The strongest peak of energy loss can lie far higher. Over 8 eV ε₁ often grazes zero, so the plasmon can be many eV wide, and another zero could have counted. Its energy hasn't been tested against measurement."], "structure": {"cell": {"a": 5.236, "b": 5.236, "c": 10.455}, "sites": [["Nb", "1a", 0, 0, 0], ["Nb", "2k", 0.2454, 0.5, 0], ["Nb", "2l", 0.2502, 0.5, 0.5], ["Nb", "2s", 0.5, 0, 0.127], ["Nb", "2s", 0.5, 0, 0.378], ["Nb", "4u", 0, 0.2475, 0.2495], ["Au", "1c", 0, 0, 0.5], ["Au", "2t", 0.5, 0.5, 0.2504]], "relaxed_in": "r²SCAN", "starting_structure": "a guess, made by putting other elements into another crystal's structure, and relaxing or resizing it with learned potentials"}, "values": {"unscreened_plasma_energy_of_free_electrons_eV": 2.44, "least_unscreened_plasma_energy_over_polarisations_eV": 2.23, "polarisation_of_plasmon_and_onset": "along a", "lowest_plasmon_eV": 20.31, "interband_onset_eV": null, "reflectance_percent": {"450 nm": 63, "550 nm": 65, "633 nm": 66, "650 nm": 66}, "permittivity_at_633_nm": {"ε1": -8.9, "ε2": 32}, "interband_ε2": {"0.5 eV": 141, "0.75 eV": 90, "1 eV": 73, "1.25 eV": 53, "1.5 eV": 42, "2 eV": 31, "3 eV": 15, "5 eV": 11}, "plasmonic_quality_−ε1/ε2_at_633_nm": 0.28, "colour_CIELAB": {"L*": 85, "a*": 0, "b*": 2, "C*": 2}, "sunlight_absorbed_by_an_opaque_piece_percent": 32, "daylight_through_a_10_nm_film_percent": 14, "width_of_hyperbolic_range_eV": 0.0, "absorption_of_a_small_sphere_in_water_um2_per_um3": {"400 to 700 nm": 12, "700 to 1350 nm": 3.0}, "mean_interband_ε2_from_800_to_2500_nm": 74}, "ground_state": {"method": "r²SCAN", "program": "dft", "energy_above_hull_meV_per_atom": 0, "magnetic_order": "none"}, "notes_on_the_results": {"notes": ["The free electrons' plasma energy is 2.44 eV (2.7 along a, 2.2 along b and 2.3 along c). The plasmon is given for light polarised along a, where the crystal conducts best. With the transitions between bands, the lowest plasmon lies at 20.31 eV, where that polarisation's ε₁ rises through zero and ε₂, with the free electrons' part, is 0.85.", "For light polarised along a, the ε₂ of the transitions between bands is already over 1 at 0.3 eV, the lowest energy that is looked at, so no onset is given. A clear window, in which it stays under 1 just above the plasmon, is looked for only where the plasmon lies under 5 eV.", "At 633 nm, depending on the polarisation, it reflects 68% along a, 65% along b and 65% along c, a contrast of 2 points by the unrounded values.", "The absorption of a small sphere of it in water has no strong, clear peak between 0.5 and 5 eV, but rises to 50 μm² per μm³ by 5 eV. The sphere's plasmon needs ε₁ near −3.5 and a small ε₂.", "From 0.3 eV, the lowest energy that is looked at, to 0.63 eV, ε₁ is negative for one polarisation and positive for another. But to count as hyperbolic it has to be larger in size than ε₂ in both, and no such range is 0.05 eV wide. Within that stretch it comes nearest at 0.46 eV, where ε is −63 + 161i along a, 11 + 158i along b and −20 + 162i along c."]}, "run_times": {"this_property": ["r²SCAN single point with independent-particle optics (16 atoms, 216 k-points, 265 bands, k·p interpolation between the k-points): 7.5 min on 4 vCPUs (Intel Xeon)."]}}